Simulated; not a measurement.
{"formula": "Ag2NiCr3Se8", "space_group": "R-3m", "property": "surface energy and work function", "of": {"face": "(0 1 -1 2)", "terminations": ["2 Se, with 2 Cr at 0.17 Å beneath it as cut", "Ag, with 2 Se at 1.21 Å beneath it as cut"]}, "method": {"name": "r²SCAN on a slab", "program": "dft", "known_error": "In our r²SCAN tests on four faces of Fe and Ni, work functions were 0.25 to 1.0 eV too low, and Fe's mean surface energy matched measurement; other magnets' are untested."}, "notes": ["The slab was started in the crystal's magnetic order, and no other was tried at the face.", "The surface stress is rough: in our test on one face of a metal, it went from 0.8 to 1.9 N/m with the mesh and the thickness.", "The moments are sizes, for each element's outermost atoms, however deep those lie. Each is within a sphere whose radius is about 0.4 of its atom's shortest bond, so a change in that bond at the face changes the value by that alone.", "The cut breaks 5.3 Cr–Se (2.51 to 2.53 Å), 3.6 Ag–Se (2.54 to 2.56 Å) and 1.8 Ni–Se (2.46 Å) bonds per nm², for the two new faces together.", "The slab's two sides differ, so its energy and stress are their means, and any pair of numbers is in the order of the terminations.", "The slab is bare and stoichiometric. A learned potential (PET-OMat) chose its cut and starting positions, from which r²SCAN relaxed it, with its middle held. A reconstruction may have been missed, and no other thickness was tried.", "The remaining notes are on the crystal's structure and ground state.", "Without a U, r²SCAN can turn an insulating sulfide or selenide with moments into a metal, as r²SCAN did GaV₄S₈ in our tests, though most such metals had no gap in HSE06 either.", "r²SCAN can give a metal moments that are too large, or that the real one lacks, and can choose the wrong order."], "caution": "Some of these results are doubtful; see the notes after them.", "values": {"mean_surface_energy_J_per_m2": 0.56, "work_function_eV": [5.6, 5.28], "mean_tensile_surface_stress_averaged_over_directions_N_per_m": 1.2, "outer_atoms_move_out_from_slab_middle_A": [{"Se": {"least": -0.15, "greatest": 0.22}}, {"Ag": -0.87}], "moment_within_spheres_of_topmost_atoms_μB": [{"Cr": 2.74, "Ni": 0.48}, {"Cr": 2.93, "Ni": 0.6}], "their_moment_within_spheres_in_the_crystal_μB": [{"Cr": 2.86, "Ni": 0.42}, {"Cr": 2.86, "Ni": 0.42}]}, "structure": {"cell": {"a": 7.458, "c": 18.546}, "sites": [["Ag", "6c", 0, 0, 0.3737], ["Ni", "3a", 0, 0, 0], ["Cr", "9d", 0.5, 0, 0.5], ["Se", "6c", 0, 0, 0.2365], ["Se", "18h", 0.1456, 0.8544, 0.0853]], "relaxed_in": "r²SCAN", "starting_structure": "a calculated one, made by putting other elements into a structure from the Materials Project or the Crystallography Open Database and relaxing it with the learned potential PET-OMat", "slab": {"atoms": 28, "thickness_A": 10.6, "surface_cell": {"a": 7.46, "b": 7.53, "gamma": 90.0}}}, "ground_state": {"method": "r²SCAN", "program": "dft", "energy_above_hull_meV_per_atom": 15, "magnetic_order": "ferromagnetic", "kind_of_order_is_decided_in_this_method": false}, "notes_on_the_results": {"notes": ["Relaxing forms new Ag–Ag bonds of 2.80 Å.", "It moves Ag atoms by up to 1.8 Å, so the values are of a face that has rearranged, and may no longer end as it was cut.", "Another cut of this face gives 0.6 J/m², as the mean of its two sides.", "The remaining notes are on the crystal's structure and ground state.", "The magnetic order is undecided, since the lowest states are too close to rank with confidence."]}, "run_times": {"this_property": ["The learned potential PET-OMat, first guess at the structure, which DFT may not use (14 atoms): 12 s on 4 vCPUs (AMD EPYC).", "The learned potential PET-OMat, screening and relaxations of candidate slabs, 3 runs (at most 96 atoms): from 99 s (1 face) to 5.5 min (13 faces) on 16 vCPUs, summing to 9.2 min.", "r²SCAN relaxation in a fixed cell, 7 runs (spin-polarised, cell with vacuum): from 63 s (28 atoms, 25 k-points, 5 steps) to 10 min (56 atoms, 15 k-points, 10 steps) on 16 vCPUs (AMD EPYC), summing to 29 min.", "r²SCAN single point, 12 runs (spin-polarised): from 73 s (14 atoms, 704 k-points) to 10 min (56 atoms, 40 k-points, cell with vacuum) on 16 vCPUs, summing to 46 min.", "Together these used 22 vCPU-hours.", "These runs were for 7 cuts of its faces together."]}}